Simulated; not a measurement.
{"formula": "MnWF6", "space_group": "R-3", "property": "refractive index and optical absorption", "method": {"name": "r²SCAN+U by independent particles, moved to HSE06's gap, without excitons, local fields, phonons or spin–orbit coupling", "program": "dft", "known_error": "We have no test on magnets, and in our tests on 54 other crystals with direct gaps over 1.2 eV, it missed the refractive index measured below the gap by 3% on average."}, "notes": ["Those differ slightly, which adds to the error of any difference between the runs, and can by itself fail a check.", "In a magnet one shift for all transitions is crude, and those within an ion's own shell, which colour many such crystals, are missing. If p, d or f levels of W form a band edge, spin–orbit coupling mixes them, which can brighten a weak or forbidden transition, though not one that parity forbids, and can shrink the spread between polarisations.", "Spin–orbit coupling, which is left out, may change the gap and this spectrum.", "The onsets share the error of HSE06's gap. In our tests on 44 magnetic insulators of 3d metals, HSE06 missed the measured gap, mostly an edge of absorption, by 0.7 eV on average, and was usually too wide.", "Coordinates of k are in the reciprocal axes of the conventional cell.", "The remaining notes are on the crystal's structure and ground state.", "The gap in r²SCAN+U may be too narrow, but a U on Mo or W can also open a gap in a crystal that is really a metal.", "The magnetic orders were compared without spin–orbit coupling, which is strong on W, and can change which is lowest.", "r²SCAN+U can choose the wrong magnetic order, or give one to a crystal that really has none."], "caution": "Some of these results are doubtful; see the notes after them.", "structure": {"cell": {"a": 5.205, "c": 14.66}, "sites": [["Mn", "3a", 0, 0, 0], ["W", "3b", 0, 0, 0.5], ["F", "18f", 0.0149, 0.38, 0.248]], "relaxed_in": "r²SCAN+U (U = 1.7 eV on Mn and 3 eV on W)", "starting_structure": "a calculated one from the Alexandria database"}, "values": {"refractive_index_at_long_wavelengths": 1.58, "electronic_permittivity": 2.5, "refractive_index_at_589_nm": 1.61, "refractive_index_at_589_nm_by_polarisation": {"across c": 1.6, "along c": 1.64}, "birefringence_at_long_wavelengths": 0.017, "birefringence_at_589_nm": 0.039, "abbe_number": null, "onset_of_direct_absorption_at_1_per_μm_eV": 2.21, "onset_above_band_gap_eV": 0.15, "onset_of_direct_absorption_at_10_per_μm_eV": 4.93, "direct_absorption_at_589_nm_per_μm": 0, "efficiency_of_an_ideal_solar_cell_0.5_μm_thick_by_direct_absorption_percent": 1.8}, "ground_state": {"method": "r²SCAN+U", "program": "dft", "energy_above_hull_meV_per_atom": 0, "magnetic_order": "ferrimagnetic"}, "notes_on_the_results": {"notes": ["Every transition is moved down by 0.25 eV, which makes the least direct gap 2.16 eV, as in HSE06. The band gap in HSE06 is 2.05 eV, and without phonons nothing is absorbed between the two.", "The transition across r²SCAN+U's least direct gap, at the zone-boundary point k = (0.5, 0, 0.5), is forbidden or nearly so: its Kane energy 2|p|²/m is under 0.01 eV. No transition at that point up to 3.0 eV higher has a mean Kane energy of 1 eV.", "Some polarisation reaches 1 per μm at 2.17 eV, but from 2.27 to 3.86 eV none does, and only at 4.86 eV do they all. By axis, it is first reached at 4.84 eV across c and 2.17 eV along c. In between, the strongest absorption falls back to 0.00 per μm, at 2.44 eV.", "Up to 9 eV, the mean ε₂, smoothed, has peaks of 1.3 at 5.1 eV, 1.8 at 6.4 eV, 1.8 at 7.4 eV and 1.5 at 8.5 eV.", "The mean index rises by 0.0072 from 656 to 486 nm, for an Abbe number of 85.2, which doesn't count, since the crystal absorbs at or near those wavelengths.", "Sunlight (AM1.5G) offers 13.4 mA/cm² above the band gap of 2.05 eV, of which a film 500 nm thick on a mirror, with no reflection at its front, absorbs 1.2 by direct transitions. With only the radiative loss of a perfect absorber with that gap, a film's efficiency would be 1.8%.", "A weaker band lies below the main absorption, and the onset at 1 per μm may be either's."]}, "run_times": {"this_property": ["HSE06 single point (8 atoms, 4×4×4 k-mesh, spin-polarised): 12 s on 16 vCPUs (AMD EPYC).", "PBEsol+U single point, 2 runs (8 atoms, 25 k-points, spin-polarised): 4 to 5 s each on 4 vCPUs (AMD EPYC).", "PBEsol+U search for the lowest filling of the orbitals (8 atoms, 25 k-points, spin-polarised, light settings): 7 s on 4 vCPUs (AMD EPYC).", "HSE06 single point (8 atoms, 4×4×4 k-mesh, spin-polarised): 27 s on 16 vCPUs (AMD EPYC).", "r²SCAN+U single point with independent-particle optics, 2 runs (8 atoms, 7×7×7 k-mesh, spin-polarised): 28 s (1 k-point for the optics, 23 empty bands) and 8.5 min (36 empty bands) on 4 vCPUs (AMD EPYC).", "Together these used 47 vCPU-minutes."]}}